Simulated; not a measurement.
{"film": "amorphous In–Ga–Zn oxide (In:Ga:Zn = 3:1:2)", "defect": "one added H", "method": "Plane-wave PAW DFT in VASP 6.6.1, with the potentials In_d, Ga_d_GW, Zn, O and H, at 450 eV, in a periodic amorphous cell of about 72 metal atoms, made self-consistent at the one k-point (¼, ¼, ¼). Each run begins with a rough one in PBEsol, which in a charged cell gives a BRMIX warning, as it starts from neutral atoms. Every run is a single point at a structure that r²SCAN relaxed in our DFT code, in a cell that a learned potential had quenched. A defect's structure is a minimum from a search about one site. It needn't be the lowest there, nor its charge the stable one. The cell has one defect for about 100 O, and a uniform background cancels any charge. Its O are matched to the perfect film's by the least movement, which also names any vacant site, and a distance from the defect is from the nearest of that site and its H. r²SCAN and LAK are meta-GGAs, and HSE06 is a screened hybrid. A hyperfine coupling, as ESR or ENDOR sees it, is between the cell's one unpaired electron and a nucleus, with the atoms at rest, scalar relativity and no spin–orbit coupling. It has an isotropic (Fermi contact) part and a dipolar one, and its principal values include both. The core's polarisation is included for O, and left out for the metals. The nuclear g-factors are 5.586 for ¹H, −0.758 for ¹⁷O, 1.231 for ¹¹⁵In, 1.344 for ⁶⁹Ga and 0.350 for ⁶⁷Zn, from PySCF's table. An atom's spin is that within its own sphere, so the atoms' spins add up to less than one, and H's small sphere holds only about 37% of a neutral H atom's. The spread is the share of the atoms over which the spin lies, by the participation ratio of their spins' sizes. The pattern's standard deviation is that in field of all the ESR lines together, resolved splittings included, from the couplings of all the cell's In, Ga and H, taken as those isotopes, over all directions, at a g of 2 and in a much greater field. It isn't one line's width, and where one nucleus gives most of it, ESR may see separate lines. In, Ga and Zn count as bonded to O within 2.65, 2.35 and 2.5 Å, and to H within 2.45, 2.2 and 2.25, and H to O within 1.3.", "film's_making": "The film is modelled by 7 cubic, periodic and stoichiometric cells of 168 atoms, with no surface and no hydrogen of their own. A learned potential cooled each from a melt, at 10 K/ps from 1,900 to 700 K, at no pressure. 1 more of this film's cells was dropped for beginning to crystallise. r²SCAN relaxed the cells to zero pressure, though a cube keeps a shear stress of about 1 GPa, and aged them: it put a vacancy (neutral, and +2) or a proton at each O, or a hydride beside each metal atom, relaxed, undid that and relaxed again, and kept any form that was over 0.04 eV lower with no O–O or metal–metal bond. A wider search can still find lower ones. A sputtered or ALD film isn't made so, and its structure may differ.", "known_errors": "Such a form is almost never the stable one, and many sites have none. Of about 2,100, 99% lay over the mean of the two neighbouring charges in HSE06, and a neutral H atom by 1.7 to 3.2 eV. In eight small radicals in r²SCAN, each element's largest principal values were on average within 3% of those of PySCF with all electrons. In another, whose spin lies in a p orbital of O, r²SCAN's isotropic part there was 50% too large, and HSE06's 4%. At a Zn with spin in its d shell, the core's term that is left out can exceed the isotropic coupling. In six defects' cells in r²SCAN, four k-points moved the largest isotropic coupling by at most 3%, though in three the gap closed, so a larger cell, which wasn't tried, might not hold the electron so. LAK's and HSE06's values are at r²SCAN's structure, and would differ at their own. No second code has repeated a film.", "lab_check": "Against the largest principal values at ten nuclei, of interstitial Zn in ZnSe, H in CaF₂, muonium in MgO and the radicals ZnH, GaO and InO, HSE06's median miss was 5%, with eight within 30%, which passes our bars of 15% and three quarters. r²SCAN's was 5%, and LAK's 6%. But the only Ga and In among them, in GaO and InO, were 46 and 68% too small in HSE06, 30 and 44% in r²SCAN, and 10 and 12% in LAK. We found no measured coupling of a vacancy, or in a film.", "series": "Hyperfine couplings: added H atoms in amorphous In–Ga–Zn oxide (In:Ga:Zn = 3:1:2)", "cell": {"name": "cell 1, site 120", "atoms_with_no_defect": "In36 Ga12 Zn24 O96", "side_Å": 12.97, "film's_density_g/cm³": 6.19}, "charge": "0", "hydrogen_is": "H on metal", "about_this_form": ["This form is a minimum in r²SCAN, but not in HSE06. Relaxing it in HSE06 in our DFT code led to another structure, with a move of 2.3 Å and a formation energy about 2.5 eV lower, whose highest electron lies in the conduction band. All values here, HSE06's included, are at r²SCAN's structure."], "electrons": "one fewer than O²⁻, OH⁻, H⁻ and H₂ need, as with a neutral H atom or a hole on O", "spin's_spread": {"r²SCAN": 0.028, "LAK": 0.029, "HSE06": 0.025}, "atom_with_the_most_spin_in_its_sphere": {"r²SCAN": "H 168", "LAK": "H 168", "HSE06": "H 168"}, "nuclei,_which_are_any_H_and_the_atoms_with_the_most_spin_or_contact_density": [{"nucleus": "¹H of atom 168", "neighbours_(and_how_many_O_each_metal_has)": "Zn at 1.84 Å (4 O), In at 2.31 Å (5 O); nearest O at 2.17 and 2.40 Å", "spin_in_s,_p_and_d": {"r²SCAN": "0.266 0.001 0.000", "LAK": "0.265 0.000 0.000", "HSE06": "0.283 0.000 0.000"}, "isotropic_coupling_MHz": {"r²SCAN": 1025, "LAK": 1016, "HSE06": 1072}, "principal_values_MHz": {"r²SCAN": [1021, 1024, 1029], "LAK": [1011, 1015, 1021], "HSE06": [1068, 1072, 1077]}}, {"nucleus": "¹⁷O of atom 120", "neighbours_(and_how_many_O_each_metal_has)": "Zn at 2.01 Å (4 O), Zn at 2.04 Å (4 O), In at 2.12 Å (5 O), In at 2.26 Å (6 O); H at 2.17 Å", "from_the_defect_Å": 2.17, "in_the_perfect_film": "Zn at 1.96 Å (4 O), Zn at 2.05 Å (4 O), In at 2.11 Å (5 O), In at 2.31 Å (6 O)", "moved_from_there_Å": 0.1, "spin_in_s,_p_and_d": {"r²SCAN": "0.007 0.146 0.000", "LAK": "0.008 0.160 0.000", "HSE06": "0.008 0.146 0.000"}, "isotropic_coupling_MHz": {"r²SCAN": -58, "HSE06": -57}, "principal_values_MHz": {"r²SCAN": [-29, -30, -114], "LAK": [-36, -37, -123], "HSE06": [-28, -29, -113]}}, {"nucleus": "¹⁷O of atom 139", "neighbours_(and_how_many_O_each_metal_has)": "Zn at 1.95 Å (4 O), Zn at 2.06 Å (4 O), In at 2.19 Å (5 O), In at 2.23 Å (6 O)", "from_the_defect_Å": 2.4, "in_the_perfect_film": "Zn at 1.98 Å (4 O), Zn at 2.02 Å (4 O), In at 2.18 Å (5 O), In at 2.27 Å (6 O)", "moved_from_there_Å": 0.09, "spin_in_s,_p_and_d": {"r²SCAN": "0.005 0.069 0.000", "LAK": "0.005 0.072 0.000", "HSE06": "0.006 0.068 0.000"}, "isotropic_coupling_MHz": {"r²SCAN": -41.5, "LAK": -44.0, "HSE06": -42.9}, "principal_values_MHz": {"r²SCAN": [-27.6, -28.2, -68.7], "LAK": [-30.6, -31.1, -70.2], "HSE06": [-29.1, -29.7, -69.9]}}, {"nucleus": "⁶⁷Zn of atom 51", "neighbours": "O at 1.98, 2.00, 2.01 and 2.06 Å; H at 1.84 Å; nearest metal In at 2.91 Å", "from_the_defect_Å": 1.84, "in_the_perfect_film": "O at 1.96, 1.98, 1.99 and 2.02 Å; nearest metal In at 2.94 Å", "moved_from_there_Å": 0.09, "spin_in_s,_p_and_d": {"r²SCAN": "-0.010 -0.005 0.050", "LAK": "-0.011 -0.007 0.054", "HSE06": "-0.009 -0.003 0.042"}, "isotropic_coupling_MHz": {"r²SCAN": -46.1, "LAK": -44.7, "HSE06": -41.6}, "principal_values_MHz": {"r²SCAN": [-34.5, -48.3, -55.6], "LAK": [-32.5, -46.9, -54.6], "HSE06": [-30.6, -44.1, -50.2]}}, {"nucleus": "¹¹⁵In of atom 34", "neighbours": "O at 2.08, 2.12, 2.15, 2.16 and 2.24 Å; nearest metal Zn at 3.17 Å", "from_the_defect_Å": 2.75, "in_the_perfect_film": "O at 2.08, 2.11, 2.16, 2.16 and 2.23 Å; nearest metal Zn at 3.18 Å", "moved_from_there_Å": 0.03, "spin_in_s,_p_and_d": {"r²SCAN": "-0.003 -0.003 -0.001", "LAK": "-0.003 -0.003 -0.001", "HSE06": "-0.003 -0.003 -0.001"}, "isotropic_coupling_MHz": {"r²SCAN": -68.5, "LAK": -73.6, "HSE06": -68.5}, "principal_values_MHz": {"r²SCAN": [-66.9, -67.7, -71.0], "LAK": [-71.6, -72.4, -76.8], "HSE06": [-66.8, -67.6, -71.1]}}, {"nucleus": "⁶⁷Zn of atom 69", "neighbours": "O at 1.95, 1.97, 2.06 and 2.10 Å; nearest metal In at 2.94 Å", "from_the_defect_Å": 4.24, "in_the_perfect_film": "O at 1.98, 1.98, 2.06 and 2.09 Å; nearest metal In at 2.92 Å", "moved_from_there_Å": 0.04, "spin_in_s,_p_and_d": {"r²SCAN": "0.002 0.002 0.003", "LAK": "0.002 0.002 0.003", "HSE06": "0.002 0.002 0.002"}, "isotropic_coupling_MHz": {"r²SCAN": 8.2, "LAK": 8.1, "HSE06": 7.1}, "principal_values_MHz": {"r²SCAN": [7.2, 7.6, 9.9], "LAK": [7.0, 7.4, 9.8], "HSE06": [6.3, 6.5, 8.5]}}, {"nucleus": "¹¹⁵In of atom 28", "neighbours": "O at 2.03, 2.05, 2.17, 2.19 and 2.43 Å; H at 2.31 Å; nearest metal Zn at 2.91 Å", "from_the_defect_Å": 2.31, "in_the_perfect_film": "O at 2.03, 2.04, 2.17, 2.18 and 2.40 Å; nearest metal Zn at 2.97 Å", "moved_from_there_Å": 0.04, "spin_in_s,_p_and_d": {"r²SCAN": "-0.005 -0.001 0.006", "LAK": "-0.005 -0.002 0.006", "HSE06": "-0.005 -0.001 0.006"}, "isotropic_coupling_MHz": {"r²SCAN": -143, "LAK": -133, "HSE06": -137}, "principal_values_MHz": {"r²SCAN": [-133, -146, -150], "LAK": [-123, -136, -140], "HSE06": [-125, -141, -145]}}], "ESR_pattern's_standard_deviation_mT": {"whole": {"r²SCAN": 24.7, "LAK": 24.2, "HSE06": 25.0}, "without_the_nucleus_that_adds_most": {"r²SCAN": 16.6, "LAK": 16.0, "HSE06": 16.1}}, "run_times": ["r²SCAN single point with spin, and hyperfine couplings, in VASP (169 atoms): 2,746 s on 16 vCPUs (AMD EPYC).", "LAK single point with spin, and hyperfine couplings, in VASP (169 atoms): 1,730 s on 16 vCPUs (Intel Xeon).", "HSE06 single point with spin, and hyperfine couplings, in VASP (169 atoms): 3,939 s on 32 vCPUs (AMD EPYC)."]}